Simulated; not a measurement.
{"property": "XPS core-level shifts at a defect", "host": "monoclinic ZrO₂", "formula": "ZrO2", "space_group": "P2_1/c", "defect": "Si on a site of Zr next to Si on a site of Zr", "symbol": "Si_Zr–Si_Zr(0)", "charge": 0, "series": ["Core-level shifts of Si in monoclinic ZrO₂", "Core-level shifts of the host's atoms around a guest on a site of Zr next to Si on a site of Zr in monoclinic ZrO₂"], "method": "Every value is calculated by DFT, and not measured, in the plane-wave PAW program VASP 6.6.1. The cell has 144 sites, on a lattice from r²SCAN in our DFT code, with one mean-value k-point, a cutoff of 410 eV and the PAW files O, Si_GW and Zr_sv. The start is the lowest state of this charge in an earlier search of many sites, shapes and spins, in r²SCAN and HSE06. Its relaxation is in the meta-GGA r²SCAN, as a closed shell. That state's bonds, charges and core levels are used to choose at most three atoms, within 5.5 Å of the defect. On that structure, r²SCAN, the screened hybrid HSE06 and the GGA PBEsol give each one's binding energy as the difference of two total energies (ΔSCF), without and with a whole core hole. Its electron leaves the cell, the valence electrons relax, and the atoms and the other core electrons are held. The hole has no spin, and there is no spin–orbit coupling. Such an energy holds a constant of the PAW file, so only its shift is given, from a reference in the same supercell. Our own code aligns each cell with the perfect one by its far atoms' core levels, and takes out the potential of a charged defect's images, as Kumagai and Oba's point charges (Phys. Rev. B 89, 195205) in the crystal's calculated static permittivity. Bader charges are from critic2, with the smooth valence density summed in the whole density's basins, so they can differ from all-electron ones. The warm-ups start from neutral atoms' density, which in a charged cell draws a harmless warning from VASP's mixer (BRMIX).", "definitions": "A positive shift is to a higher binding energy. It's that between two peaks of one sample, with one Fermi level, in the limit of few defects. A defect that moves the Fermi level also moves all the peaks together, which isn't counted. A charged defect's own potential is counted, with no screening by free carriers or by a nearby defect of the other sign. The initial-state part is from the Kohn–Sham core level in the ground state, and the screening part is the rest, which is negative where the electrons screen the hole better than at the reference. The final state is the one that an SCF with a closed shell reached, and there are no satellites, widths or intensities. Few atoms lie beside a dilute defect, so a shift doesn't show that its peak could be seen. A small v is a vacancy.", "lab_check": "This method missed its lab check, whose mark was a mean miss of 25%. On 36 shifts of a host's atom with one or two known bonds changed, r²SCAN's mean miss was 0.63 eV, or 56% of the measured shifts' mean size (59% in HSE06 and 52% in PBEsol). Of the 34 that were measured at 0.3 eV or more, it gave 33 the right sign and 1 almost no shift, but it gave the smaller shift of Si–H in silicon the wrong sign. All are lines of O, C, Si, Ge or As, so no metal's line was checked, and none was measured at a lone defect in a bulk crystal. They are of the same bond at a surface, at an interface or in a film, where its strain, screening and charge differ. Our shift was too large in 13 of the 14 where our defect was charged (mostly O–H), and too small in 15 of the 22 where it was neutral. On 6 shifts between two forms of a guest, mostly in heavily doped or implanted samples, r²SCAN's mean miss was 2.55 eV (89%), with every sign right. Most of that miss is from two shifts in SiO₂ between forms of opposite charge, which it made about 2.5 times too large.", "known_error": "In our tests in r²SCAN, a cell about twice as large moved 35 shifts at 16 charged defects by a mean 0.02 eV (1.5% of their mean size) and at most 0.08, and 12 shifts at 6 neutral ones by a mean 0.04 eV (6%) and at most 0.15, at a deep defect in silicon. A cutoff of 600 eV with harder PAW files for the light elements moved 20 shifts by a mean 0.01 eV (0.7%). Like atoms' core levels in the perfect cells differ by up to 0.04 eV, and mostly by under 0.01, so a shift of under 0.1 eV means little. Searching 61 defects again, with three times the random moves, found a lower state at 7 of their 183 stable charges (4%).", "notes": ["In our tests on a few gas molecules, the frozen core of this PAW file for Si made Si 2p shifts about 10% larger than all-electron ΔSCF's in PySCF with bonds to F or Cl, and about 20% with bonds to O."], "lines": [{"line": "Si 2p", "atom": "Si1", "which": "the defect's own Si", "neighbours_in_r²SCAN": "4 O at 1.65 to 1.67 Å", "Bader_charge_in_r²SCAN_e": 3.17, "against": "the line of Si_Zr(0) in the same crystal", "shift_eV": {"r²SCAN": -0.55, "HSE06": -0.6, "PBEsol": -0.51}, "agreement_between_methods": "The three methods agree on the sign. They span 0.09 eV, or 16% of their mean size.", "parts_in_r²SCAN_eV": {"initial_state": -0.64, "screening": 0.09}, "alignment_and_images_included_in_r²SCAN_eV": -0.1, "reference_sites_in_r²SCAN": [{"neighbours": "4 O at 1.64 to 1.71 Å", "Bader_charge_e": 3.15}]}, {"line": "Si 2p", "atom": "Si2", "which": "the defect's own Si", "neighbours_in_r²SCAN": "6 O at 1.76 to 1.88 Å", "Bader_charge_in_r²SCAN_e": 3.2, "against": "the line of Si_Zr(0) in the same crystal", "shift_eV": {"r²SCAN": 0.19, "HSE06": 0.16, "PBEsol": 0.17}, "agreement_between_methods": "The three methods agree on the sign. They span 0.03 eV, or 17% of their mean size.", "parts_in_r²SCAN_eV": {"initial_state": 0.43, "screening": -0.24}, "alignment_and_images_included_in_r²SCAN_eV": -0.1, "reference_sites_in_r²SCAN": [{"neighbours": "4 O at 1.64 to 1.71 Å", "Bader_charge_e": 3.15}]}, {"line": "O 1s", "atom": "O6", "which": "the O whose bonds the defect changes most, or one of several such, which is on or near a site of its own, 1.7 Å from the nearest part of the defect", "neighbours_in_r²SCAN": "2 Si at 1.67 to 1.87 Å and 1 Zr at 2.31 Å", "Bader_charge_in_r²SCAN_e": -1.58, "against": "the line of O on the same kind of site in the perfect crystal", "shift_eV": {"r²SCAN": 1.18, "HSE06": 1.16, "PBEsol": 1.09}, "shift_from_the_mean_line_of_all_its_sites_eV": {"r²SCAN": 0.95, "HSE06": 0.91, "PBEsol": 0.87}, "agreement_between_methods": "The three methods agree on the sign. They span 0.09 eV, or 8% of their mean size.", "parts_in_r²SCAN_eV": {"initial_state": 0.54, "screening": 0.64}, "alignment_and_images_included_in_r²SCAN_eV": -0.16, "reference_sites_in_r²SCAN": [{"share": 0.5, "neighbours": "4 Zr at 2.15 to 2.27 Å", "Bader_charge_e": -1.36, "shift_from_the_mean_eV": 0.22}, {"is_this_atom's": true, "share": 0.5, "neighbours": "3 Zr at 2.05 to 2.16 Å", "Bader_charge_e": -1.3, "shift_from_the_mean_eV": -0.22}]}], "structure_in_r²SCAN": {"shape": "One Si lies 0.79 Å from a 7-fold site of Zr, with 4 O at 1.65 to 1.67 Å. One Si lies 0.37 Å from a 7-fold site of Zr, with 6 O at 1.76 to 1.88 Å. Those two atoms are 3.15 Å apart.", "largest_force_eV_per_Å": 0.03, "triplet_above_the_closed_shell_at_this_structure_and_k_point_eV": 4.21, "nearest_and_most_shifted_atoms": {"columns": "atom, x, y and z (Å from the defect's middle), Bader charge (e), and initial-state shift (eV; O 1s, Si 2p and Zr 3d) from its own site in the perfect crystal, or for one of the defect's own atoms from its reference", "rows": ["Si1 -0.340 0.919 1.232 +3.17 -0.64", "Si2 0.340 -0.919 -1.232 +3.20 +0.43", "O3 1.301 0.783 1.199 -1.49 -0.34", "O4 -1.031 -0.107 2.323 -1.50 +0.37", "O5 -1.367 2.219 1.249 -1.49 +0.19", "O6 -0.651 0.384 -0.320 -1.58 +0.54", "O7 -1.122 -1.904 -1.300 -1.43 +0.00", "O8 -0.290 -0.175 -2.760 -1.41 +0.14", "O9 1.074 -1.735 0.227 -1.46 -0.10", "O10 1.749 0.237 -1.618 -1.46 -0.10", "O11 1.370 -2.197 -2.157 -1.44 +0.13", "O12 1.216 3.216 0.402 -1.28 -0.57", "Zr13 -2.428 1.838 -0.572 +2.65 +0.26", "O14 1.265 0.210 3.663 -1.28 -0.72", "Zr15 -2.072 -1.173 -3.167 +2.65 -0.07", "O16 0.745 3.019 3.257 -1.29 -0.70", "O17 -3.859 2.975 0.524 -1.36 +0.33", "Zr18 -2.876 4.057 2.160 +2.67 +0.46"]}, "references": {"Si_Zr(0)": "One Si lies 0.75 Å from a 7-fold site of Zr, with 4 O at 1.64 to 1.71 Å."}, "primitive_cell_Å": ["5.1534 0.0000 -0.0098", "0.0000 5.2249 0.0000", "-0.8617 0.0000 5.2606"], "supercell_matrix": [[-1, -2, -1], [1, -2, 1], [-2, 1, 1]], "nearest_image_Å": 12.5}, "run_times": ["r²SCAN relaxation in VASP, with core levels and a triplet's single point, 2 runs (144 atoms): 1,178 to 1,687 s each on 16 vCPUs (AMD EPYC, Intel Xeon).", "r²SCAN relaxation of the perfect cell in VASP, with core levels and Bader charges (144 atoms): 405 s on 16 vCPUs (AMD EPYC).", "r²SCAN single point in VASP, and its Bader charges in critic2, 3 runs (144 atoms): 204 to 312 s each on 16 vCPUs (AMD EPYC).", "r²SCAN single points without a core hole and with each, in VASP, from a semilocal warm-up, 3 runs (144 atoms): 296 to 598 s each on 16 vCPUs (AMD EPYC).", "HSE06 single point without a core hole, in VASP, from a semilocal warm-up, 3 runs (144 atoms): 748 to 1,351 s each on 16 vCPUs (AMD EPYC, Intel Xeon).", "HSE06 single point with a core hole, in VASP, from a semilocal warm-up, 6 runs (144 atoms): 892 to 1,271 s each on 16 vCPUs (AMD EPYC, Intel Xeon).", "PBEsol single points without a core hole and with each, in VASP, from a semilocal warm-up, 3 runs (144 atoms): 230 to 523 s each on 16 vCPUs (AMD EPYC, Intel Xeon).", "PBEsol single point without a core hole, in VASP, from a semilocal warm-up (144 atoms): 140 s on 16 vCPUs (AMD EPYC)."]}